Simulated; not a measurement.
{"formula": "Er3Cu4Sn4", "space_group": "C2/m", "property": "Mössbauer parameters", "of": {"nucleus": "119Sn"}, "method": {"name": "r²SCAN", "program": "our DFT code", "known_error": "In our tests its isomer shifts missed 27 measured ones by 0.12 mm/s on average, and its splittings were typically a quarter off, and too large for tin(II)."}, "notes": ["The parameters are for atoms at rest. Velocities are for the γ ray of 23.87 keV. The splitting has the sign of eQVzz, for the excited level's tabulated quadrupole moment Q of −132 mb (Stone, IAEA, INDC(NDS)-0833, 2021). A site's number counts its element's sites in the structure's order.", "The isomer shift is against CaSnO₃ or SnO₂, from the density at the nucleus by a straight line that is fitted to the measured shifts of 27 sites. How well it ranks similar crystals hasn't been tested. Any hyperfine field from the 4f moments of Er is left out.", "Spin–orbit coupling is left out, which can move the gradients at and beside Sn. In our tests it moved some heavy elements' by next to nothing, and Bi's in Bi₂Se₃ by over half.", "The remaining notes are on the crystal's structure and ground state.", "Er is calculated as trivalent, with its 4f electrons held in the core, so their moment and levels are left out. Its PAW file is pslibrary's, regenerated with an added f projector that was set by agreement with VASP.", "r²SCAN puts grey tin, the reference for Sn, about 0.1 eV per atom too far below white tin, the metal (against the real difference in Mehl et al., arXiv:2010.07168). So a metal's formation energy can be about 0.1 eV too high for each Sn atom, as our fit to measured intermetallics also finds, with a wide scatter. That changes its energy above the hull only where elemental Sn is a competing phase.", "The ground state's values with spin–orbit coupling are our DFT code's without it, plus the changes that VASP finds in r²SCAN, since our DFT code can't add it with our PAW files that hold 4f electrons in the core."], "structure": {"cell": {"a": 16.008, "b": 4.399, "c": 6.91, "beta": 114.83}, "sites": [["Er", "2a", 0, 0, 0], ["Er", "4i", 0.1306, 0, 0.6464], ["Cu", "4i", 0.3151, 0, 0.6204], ["Cu", "4i", 0.3423, 0, 0.0207], ["Sn", "4i", 0.2173, 0, 0.1983], ["Sn", "4i", 0.4892, 0, 0.6923]], "relaxed_in": "r²SCAN", "starting_structure": "a calculated one from the Materials Project"}, "values": {"sites": {"Sn1": {"isomer_shift_mm_per_s": 1.58, "quadrupole_splitting_mm_per_s": -0.99, "Vzz_1e21_V_per_m2": 11.4, "asymmetry": 0.54, "Vzz_axis": "at 68° to its shortest bond (to Cu)"}, "Sn2": {"isomer_shift_mm_per_s": 1.75, "quadrupole_splitting_mm_per_s": -0.98, "Vzz_1e21_V_per_m2": 11.6, "asymmetry": 0.36, "Vzz_axis": "towards a neighbouring Sn"}}, "mean_isomer_shift_mm_per_s": 1.67}, "ground_state": {"method": "r²SCAN", "program": "our DFT code", "energy_above_hull_meV_per_atom": 17, "magnetic_order_without_4f_moments": "none"}, "notes_on_the_results": {"notes": ["By Löwdin's projections, Sn1's valence shell holds 1.40 s and 3.43 p electrons, of which the p orbital along the axis of Vzz holds 1.07 electrons, and the two across it 1.18 each on average; Sn2's valence shell holds 1.34 s and 3.22 p electrons, of which the p orbital along the axis of Vzz holds 0.93 electrons, and the two across it 1.14 each on average. These counts move charge from anions to cations, so they compare only between sites with like neighbours, and to about 0.03 electron. In our tests such counts followed large changes of a gradient, but not always those of about 10%. In a few test crystals an s electron was worth about +3.6 mm/s of shift, and a p electron −0.4."]}, "run_times": {"this_property": ["Our DFT code, r²SCAN single point with electric field gradients, 2 runs (11 atoms): 19 s (432 k-points) and 40 s (972 k-points) on 16 vCPUs (AMD EPYC).", "Our DFT code, r²SCAN single point (11 atoms, 432 k-points): 24 s on 16 vCPUs (AMD EPYC).", "Together these used 22 vCPU-minutes."]}}